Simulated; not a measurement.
{"formula": "Cu2HgSiTeS3", "space_group": "Cm", "property": "point defect", "of": {"defect": "S vacancy", "site": ["S", "2a", 0.8876, 0, 0.7272]}, "method": {"name": "r²SCAN supercell at one k-point, searched from several starting structures in PBEsol, corrected for its size, and set against HSE06's band edges", "program": "VASP 6.6.1, with our DFT code for the band edges and the permittivity, and pydefect 0.10.1 for the correction", "known_error": "Seven anion vacancies' levels were 0.6 eV from measured ones on average; formation energies were 0.5 eV off for Schottky and Frenkel pairs, nearly all in halides, and a like calculation of neutral oxygen vacancies was 0.8 eV off."}, "notes": ["Only the nearest neighbours are listed, so longer bonds may be left out.", "The remaining notes are on the crystal's structure and ground state.", "r²SCAN puts Cu's and Ag's filled d levels too high, so such a compound's gap is typically 0.6 to 1.1 eV too narrow, and can close."], "caution": "Some of these results are doubtful; see the notes after them.", "structure": {"cell": {"a": 8.026, "b": 7.975, "c": 6.559, "beta": 125.86}, "sites": [["Cu", "4b", 0, 0.2242, 0], ["Hg", "2a", 0.4974, 0, 0.4831], ["Si", "2a", 0.9566, 0, 0.454], ["Te", "2a", 0.341, 0, 0.7563], ["S", "2a", 0.8876, 0, 0.7272], ["S", "4b", 0.348, 0.2834, 0.2122]], "relaxed_in": "r²SCAN", "starting_structure": "a calculated one from the Open Quantum Materials Database"}, "values": {"host_band_gap_eV": 1.21, "stable_charges": [0], "transition_levels": [], "formation_energy_with_fermi_level_at_valence_band_top_eV": {"0": 0.6, "-1": 1.82, "-2": 3.25}, "formation_energy_with_fermi_level_in_mid_gap_eV": 0.6, "growth_for_these_energies": {"favours_the_defect": "most", "chemical_potentials_from_elements_at_0_K_eV": {"S": -1.0}, "in_equilibrium_with": ["the phases into which the crystal would decompose, in its place", "solid Cu₄Si from our own calculations", "solid SiS₂ from the Materials Project", "solid Cu₅Si₂S₇ (structure by analogy)"]}}, "ground_state": {"method": "r²SCAN", "program": "our DFT code", "energy_above_hull_meV_per_atom": 91, "magnetic_order": "none"}, "notes_on_the_results": {"notes": ["Charges from +2 to −2 were calculated, in a supercell of 48 atoms whose images lie 10.3 Å apart. There, at one mean-value k-point, away from Γ, VASP relaxed 15 defect structures with PBEsol, and then, with r²SCAN, the best at each charge that the defect held. A relaxation stops, often at its first step in the second functional, once it is predicted to gain under 4 meV more in the first or 8 meV in the second, and that gain is counted. One that runs out of steps may have up to 50 meV left. The size correction (after Kumagai and Oba) uses a static permittivity of 12 to 21 by axis. Of two sites it is on the one that is lowest at a charge of +2, by 0.36 eV in PBEsol. Its other charges were started only there, and on another site its levels may differ.", "Aligned by the mean electrostatic potential, HSE06's valence-band top lies 0.58 eV below r²SCAN's, and its conduction-band bottom 0.11 eV above r²SCAN's, whose gap is 0.52 eV with the supercell's settings. These values leave out spin–orbit coupling, which hardly changes the ground state's gap. Unless it is said below, a deep level stays put while those edges move, so its depth changes by that edge's shift.", "The defect is neutral at every Fermi level, with no level in the gap. No negative state was found to be stable in the gap (though the crossing (0/−1) lies only 0.01 eV inside the conduction band).", "At a charge of 0, one Hg atom nearby moves 1.0 Å towards the site, and then has 1 Si at 2.59 Å, 1 Te at 3.05 Å and 2 S at 3.06 to 3.13 Å.", "At a charge of −2 it or the atoms near it can rearrange, but the best such structure that was found misses being stable by 0.23 eV where it comes nearest: one Hg atom nearby moves 2.3 Å, into the empty site, and then has 2 Cu at 2.61 Å and 1 Si at 2.66 Å.", "These energies put the crystal 91 meV per atom above its competing phases of other formulas, so it is taken as level with them, which narrows the chemical potentials' range or fixes them.", "No growth is in equilibrium with so unstable a crystal. Its own atoms' chemical potentials are on average 0.09 eV higher than those that are used, and one element's may be many times that, which would shift the formation energies, but not the levels."]}, "run_times": {"this_property": ["Our DFT code, r²SCAN single point (8 atoms, 60 k-points): 6 s on 4 vCPUs (AMD EPYC 9R45).", "Our DFT code, HSE06 single point with band energies (8 atoms, 80 k-points, bands at 2 k-points): 82 s on 16 vCPUs (Intel Xeon).", "Our DFT code, r²SCAN single point with band energies (8 atoms, 5×5×5 k-mesh, bands at 4 k-points): 12 s on 4 vCPUs (Intel Xeon).", "Our DFT code, r²SCAN DFPT Γ-point phonons, permittivity and Born charges with their ground state (8 atoms, 245 k-points, further k-points of its own for the field's response): 90 s on 16 vCPUs (AMD EPYC).", "pydefect, finite-size charge corrections, 13 runs: 2 to 3 s each on 4 vCPUs, summing to 30 s.", "Its runs, timed or not, include those on the perfect crystal, and any on an element, but not those behind its hull of competing phases."]}}